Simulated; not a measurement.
{"formula": "PtSnP", "space_group": "P2_1/c", "property": "Bader charges", "method": {"name": "r²SCAN, with Bader's analysis of the density", "program": "our DFT code", "known_error": "In our tests on over 100 crystals, our DFT code's and VASP's mean charges of an element differed by 0.01 e in the median, and by about 0.3 e at most, in perchlorates, where our DFT code's match a calculation with all the electrons."}, "notes": ["A Bader charge is not an oxidation state: in a salt it's usually smaller, and in an alloy it also counts how the atoms share the space.", "Our own script averages the atoms' charges, and gives any maximum of the density on a bond between two like atoms of a non-metal or metalloid to those atoms.", "Electrons between the atoms, as in an electride, count as an atom's unless the density has a maximum there.", "The values leave out spin–orbit coupling."], "caution": "The crystal's structure or ground state is in some doubt; see the notes after the results.", "values": {"mean_charges_e": {"Pt": -0.71, "Sn": 0.89, "P": -0.18}, "mean_basin_volumes_Å3": {"Pt": 20.6, "Sn": 19.5, "P": 17.9}}, "structure": {"cell": {"a": 6.33, "b": 6.295, "c": 6.351, "beta": 113.52}, "sites": [["Pt", "4e", 0.2058, 0.0175, 0.2037], ["Sn", "4e", 0.3425, 0.6265, 0.1404], ["P", "4e", 0.153, 0.1327, 0.8256]], "relaxed_in": "r²SCAN", "starting_structure": "a calculated one from the Alexandria database"}, "ground_state": {"method": "r²SCAN", "program": "our DFT code", "energy_above_hull_meV_per_atom": 62, "magnetic_order": "none"}, "notes_on_the_results": {"notes": ["The remaining notes are on the crystal's structure and ground state.", "The ground state's bands, in r²SCAN, touch or overlap only slightly, and that functional can close a real gap."]}, "run_times": {"this_property": ["Our DFT code, r²SCAN single point with Bader charges (12 atoms, 180 k-points): 31 s on 4 vCPUs (AMD EPYC)."]}}